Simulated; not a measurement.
{"formula": "Sc5RuRh4", "space_group": "P4/mmm", "property": "orbital make-up of the electronic states", "method": {"name": "r²SCAN, with Löwdin's projections of the states", "program": "our DFT code", "known_error": "In our tests on 61 crystals, our DFT code and VASP agreed within 0.05 eV on a centre and 1 point on a share nine times in ten, but another choice of orbitals often changes a share by 10 to 60% of itself, and typically moves a centre by 0.1 eV, or by 0.3 for an early metal's d and 0.7 for a metal's p."}, "notes": ["Our DFT code projects the states on free atoms' orbitals, made orthogonal by Löwdin's method, and our own script averages over energy, so counts and shares are approximate.", "A shell's centre is the mean energy of the middle 80% of its filled states, over all its element's atoms, and its marks are the means around their 10% and 90% points. Its count includes its share of the bonds, so a formally empty shell has one too.", "Energies are from the Fermi level, and states are counted down to −12 eV, or −17 for Sc 3d. A shell may have gaps between its marks, so its centre is a mean and needn't be a level. Weight in a distant band can pull a mark far out, and the centre too.", "Densities of states are of both spins, and are converged to about 5%, except beside narrow peaks and in dips. Those at the Fermi level are averaged over about 0.1 eV, so beside a steep edge they take in its tail.", "The rest of the states lies in shells that aren't named, such as most elements' outer s, or in no orbital, as between the atoms. Most metals' empty p shells aren't projected on, so their neighbours' counts and shares take in part of that weight.", "The d shell of Sc is wide enough to take in part of the neighbours' states, so its weight in the filled states and at the Fermi level can be too high."], "values": {"filled_shells": {"Sc 3d": {"electrons_per_atom": 1.8, "centre_eV": -2.37, "lower_mark_eV": -3.9, "upper_mark_eV": -0.6}, "Ru 4d": {"electrons_per_atom": 7.6, "centre_eV": -1.88, "lower_mark_eV": -3.3, "upper_mark_eV": -0.8}, "Rh 4d": {"electrons_per_atom": 8.4, "centre_eV": -2.71, "lower_mark_eV": -3.9, "upper_mark_eV": -1.5}}, "states_at_the_fermi_level_per_eV_per_atom": 0.27, "mean_states_per_eV_per_atom_in_ranges_from_the_fermi_level": {"−1.5 to 0 eV": 0.66, "−0.3 to 0 eV": 0.34, "0 to 0.3 eV": 0.23, "0 to 1.5 eV": 0.52}, "shares_at_the_fermi_level_percent": {"Sc 3d": 42, "Rh 4d": 20, "Ru 4d": 6, "the rest": 32}, "states_at_the_fermi_level_per_eV_per_atom_of_its_element": {"Sc 3d": 0.23, "Ru 4d": 0.16, "Rh 4d": 0.14}}, "structure": {"cell": {"a": 3.205, "c": 16.029}, "sites": [["Sc", "1a", 0, 0, 0], ["Sc", "2g", 0, 0, 0.2017], ["Sc", "2g", 0, 0, 0.4032], ["Ru", "1d", 0.5, 0.5, 0.5], ["Rh", "2h", 0.5, 0.5, 0.0998], ["Rh", "2h", 0.5, 0.5, 0.2988]], "relaxed_in": "r²SCAN", "starting_structure": "a calculated one from the Open Quantum Materials Database"}, "ground_state": {"method": "r²SCAN", "program": "our DFT code", "energy_above_hull_meV_per_atom": 6, "magnetic_order": "none"}, "notes_on_the_results": {"notes": ["Within 1.5 eV of the Fermi level the density of states, per eV and atom and averaged over about 0.1 eV, is highest (1.16) at the lower end of that range. Within 1.5 eV of the Fermi level it is lowest (0.23) at +0.20 eV."]}, "run_times": {"this_property": ["Our DFT code, r²SCAN single point with density of states (10 atoms, 363 k-points, 1,600-point k-mesh for the density of states): 21 s on 16 vCPUs (AMD EPYC)."]}}